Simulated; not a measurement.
{"formula": "Mg2NbPd3Sb3", "space_group": "Cc", "property": "orbital make-up of the electronic states", "method": {"name": "r²SCAN, with Löwdin's projections of the states", "program": "our DFT code", "known_error": "In our tests on 61 crystals, our DFT code and VASP agreed within 0.05 eV on a centre and 1 point on a share nine times in ten, but another choice of orbitals often changes a share by 10 to 60% of itself, and typically moves a centre by 0.1 eV, or by 0.3 for an early metal's d and 0.7 for a metal's p."}, "notes": ["Our DFT code projects the states on free atoms' orbitals, made orthogonal by Löwdin's method, and our own script averages over energy, so counts and shares are approximate.", "A shell's centre is the mean energy of the middle 80% of its filled states, over all its element's atoms, and its marks are the means around their 10% and 90% points. Its count includes its share of the bonds, so a formally empty shell has one too.", "Energies are from the valence-band top, and states are counted down to −12 eV, or −17 for Nb 4d, Sb 5s and Sb 5p. A shell may have gaps between its marks, so its centre is a mean and needn't be a level. Weight in a distant band can pull a mark far out, and the centre too.", "The shares of the highest filled and the lowest empty state are means over any states that are degenerate with them. Those within 0.3 eV can differ, since a flatter band nearby can outweigh that state.", "The rest of the states lies in shells that aren't named, such as most elements' outer s, or in no orbital, as between the atoms. Most metals' empty p shells aren't projected on, so their neighbours' counts and shares take in part of that weight.", "These states are calculated without spin–orbit coupling, which would split Sb 5p."], "caution": "The crystal's structure or ground state is in some doubt; see the notes after the results.", "values": {"filled_shells": {"Nb 4d": {"electrons_per_atom": 4.2, "centre_eV": -2.63, "lower_mark_eV": -6.0, "upper_mark_eV": -0.5}, "Pd 4d": {"electrons_per_atom": 9.3, "centre_eV": -4.14, "lower_mark_eV": -5.4, "upper_mark_eV": -2.5}, "Sb 5s": {"electrons_per_atom": 1.6, "centre_eV": -10.05, "lower_mark_eV": -10.9, "upper_mark_eV": -4.9}, "Sb 5p": {"electrons_per_atom": 3.9, "centre_eV": -3.48, "lower_mark_eV": -5.8, "upper_mark_eV": -1.0}}, "shares_within_0.3_eV_of_the_valence_band_top_percent": {"Nb 4d": 48, "Sb 5p": 27, "Pd 4d": 15, "Sb 5s": 1, "the rest": 9}, "shares_within_0.3_eV_of_the_conduction_band_bottom_percent": {"Nb 4d": 57, "Pd 4d": 17, "Sb 5p": 13, "Sb 5s": 5, "the rest": 8}, "shares_of_the_highest_filled_state_percent": {"Nb 4d": 68, "Pd 4d": 14, "Sb 5p": 10, "Sb 5s": 1, "the rest": 8}, "shares_of_the_lowest_empty_state_percent": {"Nb 4d": 54, "Pd 4d": 21, "Sb 5p": 13, "Sb 5s": 4, "the rest": 8}}, "structure": {"cell": {"a": 7.694, "b": 13.292, "c": 7.675, "beta": 109.5}, "sites": [["Mg", "4a", 0, 0.0835, 0], ["Mg", "4a", 0.0039, 0.2502, 0.5001], ["Nb", "4a", 0.0044, 0.4162, 0.0012], ["Pd", "4a", 0.3677, 0.4163, 0.1228], ["Pd", "4a", 0.3814, 0.2444, 0.6231], ["Pd", "4a", 0.3853, 0.0772, 0.1325], ["Sb", "4a", 0.2467, 0.0834, 0.7534], ["Sb", "4a", 0.2541, 0.2472, 0.2493], ["Sb", "4a", 0.2554, 0.4137, 0.7478]], "relaxed_in": "r²SCAN", "starting_structure": "a calculated one from the Open Quantum Materials Database"}, "ground_state": {"method": "r²SCAN", "program": "our DFT code", "energy_above_hull_meV_per_atom": 0, "magnetic_order": "none"}, "notes_on_the_results": {"notes": ["The remaining notes are on the crystal's structure and ground state.", "Without spin–orbit coupling, a narrow gap in r²SCAN of a compound of Sb, Te, Hg or Tl can be too wide as well as too narrow."]}, "run_times": {"this_property": ["Our DFT code, r²SCAN single point with density of states (18 atoms, 100 k-points, 648-point k-mesh for the density of states): 4.3 min on 16 vCPUs (Intel Xeon)."]}}